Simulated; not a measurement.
{"formula": "TaCoSn", "space_group": "F-43m", "property": "point defect", "of": {"defect": "Sb on Sn's site"}, "method": {"name": "DD-RSH-CAM supercell at one k-point, with the atoms held where r²SCAN left them after a search in PBEsol, and corrected for its size", "program": "VASP 6.6.1, with our DFT code for the band gap and the permittivities, and pydefect 0.10.1 for the correction", "known_error": "Seventeen donors' levels were 0.19 eV from measured ones on average, but the six deeper than 0.1 eV were 0.4 off and the worst 1.7."}, "notes": ["Charges from +1 to −1 were calculated, in a supercell of 48 atoms whose images lie 10.3 Å apart. There, at one mean-value k-point, away from Γ, VASP relaxed ten defect structures with PBEsol, and then, with r²SCAN, the best at each charge that the defect held. A relaxation stops, often at its first step in the second functional, once it is predicted to gain under 4 meV more in the first or 8 meV in the second, and that gain is counted. One that runs out of steps may have up to 50 meV left. The size correction (after Kumagai and Oba) uses a static permittivity of 29.", "The remaining notes are on the crystal's structure and ground state.", "In an intermetallic compound, boride, carbide or silicide of a transition metal, the gap in r²SCAN can be too wide as well as too narrow."], "caution": "Some of these results are doubtful; see the notes after them.", "values": {"host_band_gap_eV": 1.14, "stable_charges": null, "transition_levels": null}, "structure": {"cell": {"a": 5.919}, "sites": [["Ta", "4a", 0, 0, 0], ["Co", "4c", 0.25, 0.25, 0.25], ["Sn", "4b", 0.5, 0.5, 0.5]], "relaxed_in": "r²SCAN", "starting_structure": "a calculated one from the Materials Cloud three-dimensional crystals database, as copied in the data set Massive Atomic Diversity"}, "ground_state": {"method": "r²SCAN", "program": "our DFT code", "energy_above_hull_meV_per_atom": 0, "magnetic_order": "none"}, "notes_on_the_results": {"notes": ["VASP then ran DD-RSH-CAM on two of the defect's structures and on the perfect cell, with the atoms held. Those are the states that were stable in r²SCAN or might become so, and the hybrid hasn't tested any other charge. The valence-band top is the perfect cell's highest level, moved by r²SCAN's step from its k-point to the true top, and the gap of 1.1 eV is DD-RSH-CAM's by our DFT code. These values leave out spin–orbit coupling, which narrows the ground state's gap by 0.02 eV. DD-RSH-CAM's share of exact exchange falls from 100% at short range to 5% at long range, which is the inverse of the crystal's electronic permittivity, and is half way between at 0.3 Å. Where a band edge is made of d levels whose shell isn't full, DD-RSH-CAM's gap can be far too wide: by 1 to 3 eV in the monoxides from MnO to NiO (Liu et al., 2020, J. Phys.: Condens. Matter 32, 015502). In our tests it is 0.7 eV too wide in TiO₂, whose shell is empty, and in LiCoO₂, whose cobalt has no moment, it is 6.5 eV where HSE06 gives 4.2.", "The defect seems to be neutral at every Fermi level, with no level found in the gap. No positive state was found to be stable in the gap. No negative state was found to be stable in the gap.", "Counting from the valence-band top, the study from r²SCAN's energies, in HSE06's gap of 1.5 eV, has (+1/0) shallow, about 0.019 eV from the conduction-band bottom by a hydrogen-like model.", "At a charge of 0, with one unpaired electron, it has 4 Co at 2.53 Å and 6 Ta at 2.97 Å, where Sn had 4 Co at 2.56 Å and 6 Ta at 2.96 Å.", "At a charge of 0 a carrier has a wide orbital, which in so small a cell gains up to 0.11 eV too much by exchange with itself, so it may be bound that much less.", "At a charge of 0 the host's own atoms have taken moments in the hybrid, which the runs without spin lack. That can make it far too stable, so these levels and energies can't be trusted. At a charge of −1 the extra electrons spread widely from each of the search's usual starting structures that settled in PBEsol, whose conduction band lies too low. So four distorted starting structures were relaxed again at a k-point where that band lies 0.24 eV higher. None gave a settled structure with those electrons localised in the gap. A DX centre isn't ruled out.", "In our runs such a defect very seldom keeps an odd electron at every Fermi level, so another stable charge and its level may well have been missed. Only the nearest neighbours are listed, so longer bonds may be left out."]}, "run_times": {"this_property": ["Our DFT code, r²SCAN DFPT permittivity and Born charges with their ground state (3 atoms, 7×7×7 k-mesh, further k-points of its own for the field's response): 11 s on 4 vCPUs (AMD EPYC).", "Our DFT code, RPA@r²SCAN dielectric matrix at one q-point with its ground state (3 atoms, 2×2×2 k-mesh, 465 empty bands, 150 eV screening cutoff): 4 s on 4 vCPUs (Intel Xeon).", "Our DFT code, DD-RSH-CAM single point (3 atoms, 7×7×7 k-mesh): 26 s on 16 vCPUs (Intel Xeon).", "Our DFT code, DD-RSH-CAM's screened stand-in single point with band energies (3 atoms, 7×7×7 k-mesh, bands at 4 k-points): 51 s on 16 vCPUs (Intel Xeon).", "Our DFT code, r²SCAN single point (3 atoms, 6×6×6 k-mesh): 5 s on 4 vCPUs (Intel Xeon).", "Our DFT code, HSE06 single point with band energies (3 atoms, 7×7×7 k-mesh, bands at 4 k-points): 23 s on 16 vCPUs (Intel Xeon).", "Our DFT code, r²SCAN single point with band energies (3 atoms, 7×7×7 k-mesh, bands at 4 k-points): 5 s on 4 vCPUs (Intel Xeon).", "Our DFT code, r²SCAN DFPT Γ-point phonons, permittivity and Born charges with their ground state (3 atoms, 7×7×7 k-mesh, further k-points of its own for the field's response): 10 s on 4 vCPUs (Intel Xeon).", "pydefect, finite-size charge corrections, 10 runs: 2 to 3 s each on 4 vCPUs, summing to 21 s.", "Its runs, timed or not, include those on the perfect crystal, and the semilocal search for the defect's structures."]}}